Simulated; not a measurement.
{"formula": "ScZr5", "space_group": "Cmmm", "property": "optical response and colour of a metal", "method": {"name": "r²SCAN", "program": "dft", "known_error": "In our tests on 21 metals, its reflectance near 633 nm missed the measured one by 4 percentage points in the median, but by 19 to 28 in copper, TiN and AuAl₂, and in an earlier test by 38 in VN."}, "notes": ["The spectrum is that of independent particles, without local fields or spin–orbit coupling. The free electrons' damping isn't calculated, but taken as 0.1 eV. The transitions between bands are smeared by 0.1 eV, and their lifetimes, which would smooth peaks and dips, are left out.", "A reflectance is a flat surface's at normal incidence, and the colour is that of its mirror reflection in daylight. They and ε are means over polarisations. The film is free-standing and has that mean ε, and the sunlight is AM1.5G. The sphere is far smaller than the wavelength, and a value for a range is a mean over photon energy.", "The lowest plasmon is taken as the first energy at which ε₁ rises through zero with an ε₂ under 2, or under 5 if that zero is sharp. The strongest peak of energy loss can lie far higher."], "structure": {"cell": {"a": 4.531, "b": 13.693, "c": 4.525}, "sites": [["Sc", "2a", 0, 0, 0], ["Zr", "2c", 0.5, 0, 0.5], ["Zr", "4i", 0, 0.332, 0], ["Zr", "4j", 0, 0.167, 0.5]], "relaxed_in": "r²SCAN", "starting_structure": "a calculated one from the Alexandria database"}, "values": {"unscreened_plasma_energy_of_free_electrons_eV": 4.46, "least_unscreened_plasma_energy_over_polarisations_eV": 4.35, "polarisation_of_plasmon_and_onset": "none, as they are those of the mean ε", "lowest_plasmon_eV": 7.71, "interband_onset_eV": null, "reflectance_percent": {"450 nm": 51, "550 nm": 54, "633 nm": 59, "650 nm": 60}, "permittivity_at_633_nm": {"ε1": -6.1, "ε2": 17}, "interband_ε2": {"0.5 eV": 67, "0.75 eV": 43, "1 eV": 41, "1.25 eV": 31, "1.5 eV": 25, "2 eV": 17, "3 eV": 15, "5 eV": 6.3}, "plasmonic_quality_−ε1/ε2_at_633_nm": 0.35, "colour_CIELAB": {"L*": 79, "a*": 3, "b*": 3, "C*": 4}, "sunlight_absorbed_by_an_opaque_piece_percent": 36, "daylight_through_a_10_nm_film_percent": 27, "width_of_hyperbolic_range_eV": 0.0, "absorption_of_a_small_sphere_in_water_um2_per_um3": {"400 to 700 nm": 16, "700 to 1350 nm": 4.7}, "mean_interband_ε2_from_800_to_2500_nm": 39}, "ground_state": {"method": "r²SCAN", "program": "dft", "energy_above_hull_meV_per_atom": 84, "magnetic_order": "none"}, "notes_on_the_results": {"notes": ["The free electrons' plasma energy is 4.46 eV (4.4 along a, 4.6 along b and 4.4 along c). With the transitions between bands, the lowest plasmon lies at 7.71 eV, where the mean ε₁ rises through zero and ε₂, with the free electrons' part, is 1.5. By axis, the lowest plasmons are: 7.71 eV along a, 7.71 eV along b and 7.72 eV along c.", "The mean ε₂ of the transitions between bands is already over 1 at 0.3 eV, the lowest energy that is looked at, so no onset is given. A clear window, in which it stays under 1 just above the plasmon, is looked for only where the plasmon lies under 5 eV.", "At 633 nm, depending on the polarisation, it reflects 60% along a, 57% along b and 60% along c, a contrast of 3 points.", "The absorption of a small sphere of it in water has no strong, clear peak between 0.5 and 5 eV, but rises to 76 μm² per μm³ by 5 eV. The sphere's plasmon needs ε₁ near −3.5 and a small ε₂.", "The remaining notes are on the crystal's structure and ground state.", "Another structure of this formula, one built by analogy with a form of ScHf₅, in space group P-62m, lies 71 meV per atom below the crystal."]}, "run_times": {"this_property": ["r²SCAN single point with independent-particle optics (6 atoms, 400 k-points, 100-point k-mesh for the optics, 109 bands, k·p interpolation between the k-points): 57 s on 4 vCPUs (Intel Xeon)."]}}